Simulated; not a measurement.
{"fragment": "CH3N(CH3)CH2CH", "formula": "C4H9N", "face": "NiAl(100)", "about": "Part of a network of reactions for the thermal atomic layer deposition of NiAl on itself. The slab was cut from the crystal at rev-vdW-DF2's lattice (a = 2.881 Å), and is 8.6 Å thick, with its lowest 57% of atoms held and Al outermost. In rev-vdW-DF2 its surface energy is 26% above that of the lowest face that was tried, (110), at chemical potentials midway between those of the film's equilibria with its two neighbouring solids. In rev-vdW-DF2's tests of this slab with Cl, CO and an adatom, a finer k-mesh than the energies' moved an energy of adsorption by up to 0.02 eV (1.4%), a wider cell (where the site was the same) by 0.007 eV (0.4%), and more held layers by 0.03 eV (1.9%), where the percentages are of those energies' mean size.", "method": "Plane-wave PAW DFT. rev-vdW-DF2 made the structures and vibrations, from starts that learned potentials proposed, and r²SCAN+rVV10, optB88-vdW and RPBE are single points on those structures. optB88-vdW is close kin to rev-vdW-DF2, so their agreement shows little, and RPBE has no dispersion, so it binds large fragments too weakly. A star marks what is adsorbed. Each fragment is alone in its cell on a clean face, where a film that grows is crowded and rough. Energies are electronic, with no zero-point energy unless they say so. The slab is Al48Ni36, with its lowest 48 atoms held, in a cell of 1.00 nm² by 25 Å, with a dipole correction. Its k-mesh is 2×2 shifted for structures and 3×3 shifted for energies, which are extrapolated from a Gaussian smearing of 0.2 eV. Each energy had a search for lower electronic states. rev-vdW-DF2's also tested for a magnet, and the other methods have spin only where it found one. Free molecules and solids were relaxed in rev-vdW-DF2 too, in cells and meshes of their own, and each method has one cutoff for them and the slab. Atoms count as bonded within 1.22 times the sum of their covalent radii plus 0.1 Å, and hollows of different stacking aren't told apart. Wavenumbers are with the slab held still, so by the reduced mass the stretch of a bond to one of its atoms is too low, by up to about half where that atom is much the lighter.", "search": "The learned potential PET-MAD relaxed 112 starts, which were made by docking it at random sites. It then tried 96 changes to the lowest. Another learned potential relaxed 144 more starts. DFT relaxed 2 of the proposed structures.", "known_errors": ["Against 9 binding energies of H, O and small molecules on Ru, Rh and Ir, derived from measurements, the mean absolute error was 0.33 eV (29% of the mean size) in rev-vdW-DF2, 0.49 (43%) in r²SCAN+rVV10, 0.33 (29%) in optB88-vdW and 0.29 (25%) in RPBE. In rev-vdW-DF2, all of them were too strong. RPBE's error is mostly that of NH₃ and two alkanes, which it binds too weakly or not at all. In rev-vdW-DF2, 7 differences between them of over 0.2 eV (0.61 on average) were 25% off, and 100% had the right sign. So rev-vdW-DF2 missed our pass mark (0.2 eV and 25%, with differences under 50% off and 85% right in sign). Trends between faces are barely tested. No measured case had a halogen, a precursor or a large ligand, or was on Mo or a compound.", "A random 75 early fragments were searched again, about three times as hard and from another seed. In rev-vdW-DF2 that found a state over 0.1 eV lower (3% of a mean formation energy) in 6 of them, by at most 0.8 eV. The larger ones among them had had about 50 to 65 starts on PET-MAD, where later ones have 112."], "first_starts_that_became_something_else_on_PET-MAD": {"CH3N(CH3)CHCH* + H*": 6, "CH3N(CH3)CHCH2*": 2}, "formation_energy_eV": {"reaction": "4 CH4(g) + NH3(g) → CH3N(CH3)CH2CH* + 5 H2(g)", "rev-vdW-DF2": 2.09, "r²SCAN+rVV10": 2.44, "optB88-vdW": 1.97, "RPBE": 3.91, "range": "1.94 eV, 75% of their mean size (0.47 eV without RPBE)", "signs": "agree"}, "in_rev-vdW-DF2": {"bonded": "C to 2 Al; N to 1 Al", "bonds_to_the_slab_Å": {"C1–Al(s)": [2.03, 2.05], "N6–Al(s)": [2.13]}, "own_bonds_Å": {"C1–C3": 1.52, "C3–N6": 1.53, "N6–C7": 1.49, "N6–C11": 1.48}, "bader_charge_e": -1.55, "bader_charges_e": {"C1": -1.25, "C3": 0.25, "N6": -1.11, "C7": 0.27, "C11": 0.28}, "work_function_eV": {"clean": 4.22, "with_it": 3.33}, "largest_move_of_a_slab_atom_Å": 0.17, "wavenumbers_cm-1": "91 128 156 202 227 263 282 323 406 419 455 494 555 729 794 872 909 994 1012 1078 1113 1136 1184 1196 1258 1317 1376 1400 1406 1418 1427 1440 1445 2736 2890 2912 2918 2941 2988 2991 3017 3023", "structure_Å": "C1 0.00 0.00 1.61; H2 0.70 -0.51 2.30; C3 -1.05 0.78 2.37; H4 -1.08 1.86 2.08; H5 -0.87 0.77 3.46; N6 -2.51 0.34 2.18; C7 -3.38 1.30 2.90; H8 -3.10 1.33 3.97; H9 -3.27 2.30 2.46; H10 -4.43 0.99 2.81; C11 -2.68 -0.99 2.83; H12 -3.71 -1.35 2.67; H13 -1.98 -1.71 2.40; H14 -2.49 -0.89 3.91; Al(s) 0.96 1.03 0.12; Al(s) -0.50 -1.22 0.06; Al(s) -2.92 0.34 0.10"}, "run_times": ["a search for a fragment's poses with the learned potential PET-MAD (98 atoms): 1,172 s on 16 vCPUs (Intel Xeon).", "relaxations with a learned potential, and not DFT (98 atoms): 9 s on one shared H100.", "rev-vdW-DF2 relaxation of a slab, 3 runs (84 to 98 atoms): 53 to 339 s each on 16 vCPUs (Intel Xeon).", "rev-vdW-DF2 single point on a slab, with a search for lower electronic states, 3 runs (84 to 98 atoms): 25 to 516 s each on 16 vCPUs (AMD EPYC, Intel Xeon).", "r²SCAN+rVV10 single point on a slab, with a search for lower electronic states, 2 runs (84 to 98 atoms): 105 to 214 s each on 16 vCPUs (AMD EPYC, Intel Xeon).", "optB88-vdW single point on a slab, with a search for lower electronic states, 2 runs (84 to 98 atoms): 37 to 54 s each on 16 vCPUs (AMD EPYC, Intel Xeon).", "RPBE single point on a slab, with a search for lower electronic states, 2 runs (84 to 98 atoms): 58 to 65 s each on 16 vCPUs (AMD EPYC, Intel Xeon).", "rev-vdW-DF2 force constants of an adsorbate by finite differences in the DFT code, 3 runs (98 atoms): 251 to 1,351 s each on 16 vCPUs (AMD EPYC, Intel Xeon)."]}